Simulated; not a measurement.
{"formula": "ZnGaAlSe4", "space_group": "I-4", "property": "Raman spectrum", "method": {"name": "harmonic modes at Γ, from force constants, Born charges and Raman tensors by perturbation theory in r²SCAN, with Placzek's formula for a powder's areas at 532 nm and 300 K, off resonance", "program": "The DFT code, with our own scripts for the modes, their symmetries and their areas", "known_error": "In our tests on 40 insulators, half of 110 measured Raman lines were met within 1.4%, and nine in ten within 7%; the line of largest area was the one that is measured strongest in 8 of 10 crystals (whose spectra we took from memory), and no efficiency was set against a measured one."}, "notes": ["Strongest means of largest area. Widths aren't calculated, and a narrow line may stand taller.", "Only a few kinds of bond are examined in naming a mode's motion, so it may also stretch others.", "Stability away from Γ wasn't calculated.", "The remaining notes are on the crystal's structure and ground state.", "The gap in r²SCAN is typically 20 to 30% too narrow, by our tests."], "caution": "Some of these results are doubtful; see the notes after them.", "structure": {"cell": {"a": 5.456, "c": 11.304}, "sites": [["Zn", "2a", 0, 0, 0], ["Ga", "2c", 0, 0.5, 0.25], ["Al", "2d", 0, 0.5, 0.75], ["Se", "8g", 0.2343, 0.2373, 0.6211]], "relaxed_in": "r²SCAN", "starting_structure": "a calculated one from the Alexandria database"}, "values": {"lines_allowed_by_symmetry": 13, "strongest_line_cm-1": 141, "strongest_line_percent_of_area": 52, "strongest_line_efficiency_1e-9_per_cm_per_sr": 1700, "total_efficiency_1e-9_per_cm_per_sr": 3300, "lines": [{"frequency_cm-1": 85, "symmetry": "E", "area_percent_of_strongest": 13, "kinetic_energy_and_motion": "Se 55%, Zn 22%, Ga 19%"}, {"frequency_cm-1": 108, "symmetry": "B", "area_percent_of_strongest": 4, "kinetic_energy_and_motion": "Se 56%, Ga 30%"}, {"frequency_cm-1": 111, "symmetry": "B", "area_percent_of_strongest": 5, "kinetic_energy_and_motion": "Se 51%, Zn 47%"}, {"frequency_cm-1": 117, "symmetry": "E", "area_percent_of_strongest": 16, "kinetic_energy_and_motion": "Se 72%"}, {"frequency_cm-1": 141, "symmetry": "A", "area_percent_of_strongest": 100, "kinetic_energy_and_motion": "Se 100%"}, {"frequency_cm-1": 196, "symmetry": "A", "area_percent_of_strongest": 20, "kinetic_energy_and_motion": "Se 100%"}, {"frequency_cm-1": 203, "symmetry": "A", "area_percent_of_strongest": 21, "kinetic_energy_and_motion": "Se 100%"}, {"frequency_cm-1": 204, "symmetry": "B", "area_percent_of_strongest": 2, "kinetic_energy_and_motion": "Se 62%, Zn 38%"}, {"frequency_cm-1": 208, "symmetry": "E", "area_percent_of_strongest": 3, "kinetic_energy_and_motion": "Zn 51%, Se 47%"}, {"frequency_cm-1": 228, "symmetry": "E", "area_percent_of_strongest": 4, "kinetic_energy_and_motion": "Ga 55%, Se 45%; stretches Ga–Se"}, {"frequency_cm-1": 250, "symmetry": "B", "area_percent_of_strongest": 2, "kinetic_energy_and_motion": "Ga 49%, Se 49%; stretches Ga–Se"}, {"frequency_cm-1": 334, "symmetry": "E", "area_percent_of_strongest": 2, "kinetic_energy_and_motion": "Al 83%, Se 15%; stretches Al–Se"}, {"frequency_cm-1": 379, "symmetry": "B", "area_percent_of_strongest": "<1", "kinetic_energy_and_motion": "Al 80%, Se 15%; stretches Al–Se"}], "optical_modes_by_where_symmetry_allows_them": {"Raman": "3A", "Raman and infrared": "5B + 5E"}, "mean_electronic_permittivity": 6.19}, "ground_state": {"method": "r²SCAN", "program": "dft", "energy_above_hull_meV_per_atom": 10, "magnetic_order": "none"}, "notes_on_the_results": {"notes": ["In the vibration at 141 cm⁻¹, with the largest move of an atom taken as 0.1 Å, the first-order changes of length include +0.03 Å for Al–Se (2.41 Å long), +0.03 Å for Ga–Se (2.43 Å long) and +0.06 Å for Zn–Se (2.46 Å long).", "With a least direct gap of only 2.06 eV in r²SCAN, the Raman strengths are rough, and in our test a gap of 1.2 eV gave ZnO the wrong strongest line. They grow fast as a gap narrows, so any error in the gap shows in them, and a laser of 2.33 eV that is near the real gap, or above it, gives other strengths, by resonance.", "Polar modes are given at their transverse frequencies, with only the Raman area that is scattered within about 15 cm⁻¹ of those. Their longitudinal and oblique waves scatter at other frequencies, up to 395 cm⁻¹, and are left out of the lines, the total and the shares.", "The remaining notes are on the crystal's structure and ground state.", "Another structure of this formula, one from OQMD in space group I-4 too but with its atoms arranged differently, lies 9 meV per atom below the crystal."]}, "run_times": {"this_property": ["r²SCAN DFPT Γ-point phonons, permittivity and Born charges with their ground state (7 atoms, 5×5×5 k-mesh, further k-points of its own for the field's response): 46 s on 16 vCPUs (Intel Xeon).", "r²SCAN DFPT Raman tensors and χ⁽²⁾ with their ground state (7 atoms, 5×5×5 k-mesh, 8×8×8 k-mesh for the density and further k-points of its own for the field's response): 9.8 min on 16 vCPUs (Intel Xeon).", "Together these used 2.8 vCPU-hours."]}}